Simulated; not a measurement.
{"film": "amorphous In–Ga oxide (In:Ga = 1:2)", "defect": "none", "method": "Plane-wave PAW DFT in VASP 6.6.1, with the potentials In_d, Ga_d_GW, Zn, O and H, at 450 eV, in a periodic amorphous cell of about 72 metal atoms, made self-consistent at the one k-point (¼, ¼, ¼). Each run begins with a rough one in PBEsol, which in a charged cell gives a BRMIX warning, as it starts from neutral atoms. Every run is a single point at a structure that r²SCAN relaxed in our DFT code, in a cell that a learned potential had quenched. r²SCAN and LAK are meta-GGAs, and HSE06 is a screened hybrid. A quadrupole coupling, as NMR sees it, is C_Q = eQV_zz/h, where V_zz is the largest principal value in size of the electric field gradient at the nucleus, with the atoms at rest and no spin. η is that tensor's asymmetry, from 0 to 1, and near 1 the sign of C_Q means little. Q is 2.85783 for ²H, −25.58 for ¹⁷O, 772 for ¹¹⁵In, 107 for ⁷¹Ga and 122 for ⁶⁷Zn, in mb (Pyykkö, Mol. Phys. 116, 1328, 2018), the last good to 8%. The cores are frozen, so their polarisation is left out. Semicore r²SCAN frees the s and p shells under the metals' d shells, with their _sv_GW potentials at 520 eV. In, Ga and Zn count as bonded to O within 2.65, 2.35 and 2.5 Å, and to H within 2.45, 2.2 and 2.25, and H to O within 1.3.", "film's_making": "The film is modelled by 8 cubic, periodic and stoichiometric cells of 180 atoms, with no surface and no hydrogen of their own. A learned potential cooled each from a melt, at 10 K/ps from 1,900 to 700 K, at no pressure. r²SCAN relaxed the cells to zero pressure, though a cube keeps a shear stress of about 1 GPa, and aged them: it put a vacancy (neutral, and +2) or a proton at each O, or a hydride beside each metal atom, relaxed, undid that and relaxed again, and kept any form that was over 0.04 eV lower with no O–O or metal–metal bond. A wider search can still find lower ones. A sputtered or ALD film isn't made so, and its structure may differ.", "known_errors": "Against PySCF's r²SCAN with all electrons in 11 small molecules, the gradients at In, Ga and Zn were on average 10 to 12% too small with the usual potentials, and 2 to 4% with semicore ones, which free the next s and p shells. With either they were about 4% too small at O, and 3% too large at H. In four cells of amorphous InGaZnO₄, semicore potentials raised In's by 10%, Ga's by 9% and Zn's by 4%. No value here is corrected for that. In five defects' cells with the usual potentials, a cutoff of 600 eV or four k-points moved an element's in r²SCAN by under 1% on average. No larger cell was tried, and no second code has repeated a film.", "lab_check": "Against seven measured couplings of Zn, Ga and O in crystalline oxides and hydroxides, r²SCAN's median miss was 20%, which misses our bar of 15%, LAK's 20% and HSE06's 18%. r²SCAN's were 20 to 26% too small at three Ga, 43% at the one Zn, and up to 17% too large at three O. With semicore potentials, which we tried afterwards, its median miss was 18%. We found none at In or H, or in a film.", "series": "Quadrupole couplings: perfect cells of amorphous In–Ga oxide (In:Ga = 1:2)", "cell": {"name": "cell 2", "atoms": "In24 Ga48 O108", "side_Å": 13.1, "film's_density_g/cm³": 5.82}, "¹¹⁵In": {"columns": "the atom (and its neighbours), its shortest and longest bonds in Å, C_Q in MHz in r²SCAN, LAK, HSE06 and semicore r²SCAN, and η in r²SCAN", "rows": ["0 (5 O) 2.04 2.19 323 318 340 349 0.62", "1 (5 O) 2.06 2.31 309 305 323 345 0.62", "2 (5 O) 2.05 2.27 -306 -303 -325 -323 0.06", "3 (6 O) 2.09 2.28 184 181 194 184 0.76", "4 (5 O) 2.07 2.21 -186 -183 -196 -208 0.86", "5 (5 O) 2.08 2.14 -149 -148 -157 -169 0.15", "6 (6 O) 2.09 2.62 247 243 259 258 0.39", "7 (6 O) 2.17 2.26 138 135 147 154 0.13", "8 (6 O) 2.09 2.41 -157 -155 -165 -175 0.98", "9 (5 O) 2.07 2.25 -263 -261 -280 -295 0.58", "10 (5 O) 2.08 2.25 -255 -252 -269 -276 0.41", "11 (5 O) 2.09 2.17 123 122 129 136 0.53", "12 (5 O) 2.05 2.20 -250 -249 -264 -264 0.56", "13 (6 O) 2.07 2.23 139 138 145 154 0.53", "14 (6 O) 2.05 2.24 -181 -182 -189 196 0.95", "15 (5 O) 2.09 2.21 125 120 131 136 0.59", "16 (6 O) 2.12 2.29 197 195 208 222 0.85", "17 (6 O) 2.11 2.38 166 163 -173 177 0.99", "18 (6 O) 2.04 2.40 -290 -288 -303 -295 0.43", "19 (5 O) 2.10 2.29 274 272 288 302 0.21", "20 (5 O) 2.01 2.26 -410 -406 -434 -442 0.43", "21 (6 O) 2.18 2.44 170 165 179 192 0.29", "22 (5 O) 2.06 2.24 117 114 122 131 0.49", "23 (5 O) 2.08 2.21 -194 -193 -203 228 0.96"], "mean_size_of_C_Q_MHz": {"all": {"r²SCAN": 215, "LAK": 212, "HSE06": 226, "semicore r²SCAN": 234}, "the 14 with 5 O": {"r²SCAN": 235, "LAK": 232, "HSE06": 247, "semicore r²SCAN": 257}, "the 10 with 6 O": {"r²SCAN": 187, "LAK": 185, "HSE06": 196, "semicore r²SCAN": 201}}}, "⁷¹Ga": {"columns": "the atom (and its neighbours), its shortest and longest bonds in Å, C_Q in MHz in r²SCAN, LAK, HSE06 and semicore r²SCAN, and η in r²SCAN", "rows": ["24 (5 O) 1.88 2.11 20.6 20.7 21.2 22.9 0.64", "25 (5 O) 1.86 2.08 -15.5 -15.7 -16.2 -16.3 0.84", "26 (4 O) 1.80 1.93 23.8 23.9 24.8 25.4 0.48", "27 (4 O) 1.83 1.96 29.5 29.5 30.6 32.4 0.75", "28 (4 O) 1.79 1.93 24.1 24.1 24.7 25.9 0.52", "29 (6 O) 1.88 2.32 26.2 26.6 26.8 28.2 0.77", "30 (4 O) 1.82 1.92 -12.5 -12.5 -12.8 -13.3 0.89", "31 (5 O) 1.89 2.01 -14.2 -14.3 -14.8 15.1 0.97", "32 (4 O) 1.83 1.98 28.1 28.1 28.9 30.7 0.26", "33 (4 O) 1.81 1.89 -15.3 -15.4 -15.9 -17.0 0.53", "34 (5 O) 1.87 1.99 -6.1 -6.1 -6.2 -6.4 0.51", "35 (4 O) 1.82 1.90 -16.3 -16.4 -17.0 -17.9 0.54", "36 (4 O) 1.81 1.93 -22.8 -23.0 -23.6 -24.5 0.66", "37 (4 O) 1.83 1.87 8.3 8.5 8.8 9.3 0.72", "38 (4 O) 1.85 1.93 15.1 15.2 15.6 16.3 0.84", "39 (4 O) 1.80 1.92 -18.8 -18.9 -19.8 -20.6 0.45", "40 (6 O) 1.87 2.13 -24.8 -25.1 -25.6 -26.2 0.25", "41 (5 O) 1.88 1.98 -18.9 -19.1 -19.6 -20.3 0.40", "42 (4 O) 1.82 1.92 20.3 20.6 21.2 22.1 0.84", "43 (4 O) 1.85 1.88 9.6 9.6 9.9 11.0 0.73", "44 (5 O) 1.80 2.34 -23.8 24.1 -24.6 -25.4 0.99", "45 (5 O) 1.91 1.96 15.6 15.8 16.2 17.1 0.27", "46 (4 O) 1.82 1.90 -13.0 -12.9 -13.3 -14.3 0.84", "47 (5 O) 1.88 2.08 -14.2 -14.5 -14.7 -15.9 0.73", "48 (5 O) 1.85 2.03 9.1 9.3 9.4 10.0 0.93", "49 (5 O) 1.89 1.99 -17.0 -17.0 -17.6 -18.8 0.76", "50 (4 O) 1.79 1.91 -18.4 -18.4 -19.1 -19.8 0.97", "51 (4 O) 1.81 1.89 -22.6 -22.7 -23.4 -25.1 0.56", "52 (4 O) 1.83 1.88 12.5 12.4 12.8 14.0 0.83", "53 (5 O) 1.90 2.00 -16.0 -16.3 -16.6 17.4 0.97", "54 (6 O) 1.90 2.33 30.6 31.1 31.5 32.7 0.23", "55 (6 O) 1.89 2.28 13.2 13.2 13.5 -13.9 0.97", "56 (5 O) 1.87 1.96 -11.0 -10.9 -11.3 -12.3 0.51", "57 (4 O) 1.81 1.95 21.3 21.3 21.9 23.5 0.88", "58 (4 O) 1.82 1.87 12.7 12.7 13.2 14.1 0.33", "59 (4 O) 1.81 1.87 16.4 16.4 16.8 17.4 0.37", "60 (4 O) 1.80 1.88 -12.1 -12.0 -12.5 -13.1 0.91", "61 (5 O) 1.87 2.04 -13.2 -13.4 -13.6 -14.7 0.43", "62 (4 O) 1.81 1.86 11.5 11.5 11.9 12.0 0.39", "63 (4 O) 1.83 1.96 20.4 20.7 21.1 22.1 0.53", "64 (4 O) 1.82 1.85 -11.4 -11.5 -12.0 -13.0 0.39", "65 (4 O) 1.81 1.89 -10.5 -10.5 11.2 -11.1 0.99", "66 (4 O) 1.80 1.86 17.7 17.7 18.6 19.1 0.42", "67 (4 O) 1.82 1.87 -18.0 -18.0 -18.6 -19.7 0.93", "68 (6 O) 1.89 2.07 -16.1 -16.2 -16.6 -17.3 0.77", "69 (4 O) 1.83 1.91 -15.5 -15.5 -16.3 -16.8 0.56", "70 (4 O) 1.80 1.87 -12.0 -12.1 -12.7 -13.9 0.56", "71 (5 O) 1.86 2.03 -7.8 -8.0 -8.2 -8.7 0.70"], "mean_size_of_C_Q_MHz": {"all": {"r²SCAN": 16.8, "LAK": 16.9, "HSE06": 17.4, "semicore r²SCAN": 18.2}, "the 29 with 4 O": {"r²SCAN": 16.9, "LAK": 17.0, "HSE06": 17.6, "semicore r²SCAN": 18.5}, "the 14 with 5 O": {"r²SCAN": 14.5, "LAK": 14.7, "HSE06": 15.0, "semicore r²SCAN": 15.8}, "the 5 with 6 O": {"r²SCAN": 22.2, "LAK": 22.4, "HSE06": 22.8, "semicore r²SCAN": 23.7}}}, "¹⁷O": {"columns": "the atom (and its neighbours), its shortest and longest bonds in Å, C_Q in MHz in r²SCAN, LAK, HSE06 and semicore r²SCAN, and η in r²SCAN", "rows": ["72 (In2Ga2) 1.92 2.32 3.35 3.12 3.52 3.35 0.24", "73 (In2Ga) 1.89 2.10 5.03 4.59 5.30 5.04 0.37", "74 (InGa2) 1.84 2.19 4.97 4.69 5.12 4.97 0.61", "75 (In2Ga) 1.86 2.15 4.30 4.04 4.43 4.30 0.67", "76 (Ga3) 1.84 1.96 6.40 6.06 6.58 6.43 0.45", "77 (InGa2) 1.90 2.15 3.23 3.05 3.37 3.24 0.48", "78 (In3Ga) 2.11 2.31 -2.26 -2.16 -2.37 -2.27 0.86", "79 (In2Ga) 1.83 2.09 4.35 4.01 4.57 4.35 0.53", "80 (InGa2) 1.80 2.14 5.11 4.74 5.32 5.11 0.74", "81 (In2Ga) 1.81 2.18 5.08 4.80 5.28 5.09 0.16", "82 (InGa2) 1.87 2.14 5.37 5.01 5.58 5.38 0.21", "83 (InGa2) 1.87 2.21 4.22 3.97 4.40 4.23 0.54", "84 (In2Ga2) 2.07 2.23 1.89 1.78 -1.99 1.88 0.99", "85 (In2Ga) 1.92 2.14 5.59 5.17 5.85 5.58 0.67", "86 (In2Ga2) 1.98 2.22 -1.92 -1.83 -1.98 -1.93 0.49", "87 (In2Ga) 1.86 2.18 5.33 5.01 5.58 5.33 0.47", "88 (Ga3) 1.85 1.98 6.54 6.13 6.74 6.56 0.49", "89 (In2Ga) 1.79 2.14 4.74 4.45 4.89 4.74 0.28", "90 (InGa2) 1.86 2.14 3.22 3.09 3.35 3.23 0.20", "91 (InGa2) 1.84 2.21 -2.89 -2.78 -2.97 -2.90 0.82", "92 (InGa3) 1.93 2.33 2.55 2.43 2.64 2.54 0.88", "93 (Ga2) 1.82 1.85 5.14 4.83 5.31 5.14 0.71", "94 (Ga3) 1.83 1.99 5.33 5.03 5.50 5.35 0.26", "95 (Ga3) 1.79 2.00 4.35 4.06 4.50 4.36 0.40", "96 (In2Ga) 1.84 2.21 4.67 4.28 4.91 4.67 0.48", "97 (In2Ga) 1.85 2.22 5.89 5.43 6.19 5.90 0.26", "98 (Ga3) 1.86 1.93 5.46 5.19 5.60 5.48 0.47", "99 (In3Ga) 1.83 2.29 -2.39 -2.24 -2.47 -2.40 0.38", "100 (In2Ga) 1.86 2.21 5.93 5.48 6.16 5.94 0.92", "101 (InGa2) 1.85 2.08 5.23 4.89 5.44 5.24 0.62", "102 (Ga3) 1.82 1.96 6.26 5.92 6.42 6.28 0.05", "103 (InGa2) 1.89 2.25 -3.16 -3.05 -3.23 -3.17 0.87", "104 (In2Ga) 1.88 2.33 4.83 4.51 5.07 4.85 0.92", "105 (In2Ga2) 1.93 2.26 2.18 2.07 2.22 2.17 0.44", "106 (In2Ga) 1.87 2.15 4.14 3.84 4.41 4.15 0.65", "107 (InGa2) 1.85 2.17 5.07 4.81 5.23 5.08 0.21", "108 (Ga3) 1.83 1.95 6.08 5.78 6.23 6.11 0.28", "109 (InGa2) 1.84 2.23 4.34 4.06 4.56 4.36 0.69", "110 (In2Ga2) 1.82 2.62 -3.43 -3.27 3.53 -3.43 0.95", "111 (InGa2) 1.81 2.17 5.73 5.39 5.91 5.74 0.70", "112 (Ga3) 1.88 1.92 6.11 5.81 6.27 6.13 0.22", "113 (Ga3) 1.86 1.94 5.26 4.89 5.45 5.28 0.20", "114 (In2Ga) 1.84 2.21 5.14 4.82 5.30 5.13 0.65", "115 (Ga3) 1.83 2.02 -6.00 -5.70 -6.17 -6.02 0.80", "116 (In2Ga) 1.82 2.15 4.83 4.60 4.96 4.83 0.50", "117 (Ga3) 1.84 1.96 5.20 4.91 5.34 5.22 0.60", "118 (In2Ga2) 1.95 2.28 -1.50 -1.46 -1.55 -1.51 0.20", "119 (InGa2) 1.89 2.05 4.91 4.63 5.11 4.92 0.16", "120 (In2Ga) 1.82 2.15 4.06 3.63 4.34 4.07 0.71", "121 (Ga3) 1.85 1.93 4.74 4.47 4.92 4.76 0.39", "122 (Ga3) 1.87 1.94 4.88 4.57 5.07 4.89 0.64", "123 (Ga3) 1.84 2.08 5.63 5.33 5.77 5.66 0.66", "124 (InGa2) 1.81 2.21 -4.64 -4.37 -4.78 -4.65 0.91", "125 (InGa2) 1.83 2.19 -4.93 -4.72 -5.06 -4.94 0.79", "126 (InGa2) 1.83 2.13 4.65 4.33 4.86 4.66 0.42", "127 (In2Ga2) 1.92 2.40 1.78 1.69 1.82 1.77 0.48", "128 (In2Ga) 1.88 2.13 4.89 4.56 5.11 4.89 0.43", "129 (Ga3) 1.83 1.89 5.54 5.10 5.79 5.55 0.35", "130 (In3Ga) 1.94 2.27 -2.19 -2.13 -2.25 -2.20 0.82", "131 (In2Ga2) 1.83 2.24 -2.52 -2.41 -2.58 -2.54 0.83", "132 (In2Ga) 1.86 2.17 -3.70 -3.54 -3.80 -3.68 0.74", "133 (In2Ga) 1.87 2.09 5.12 4.65 5.45 5.11 0.33", "134 (In2Ga2) 1.98 2.34 -3.52 -3.20 -3.75 -3.51 0.79", "135 (In2Ga) 1.81 2.06 5.19 4.71 5.44 5.20 0.49", "136 (In2Ga2) 1.87 2.38 2.83 2.64 2.90 2.84 0.64", "137 (In3Ga) 2.00 2.23 1.67 1.61 1.69 1.66 0.72", "138 (In2Ga) 1.85 2.09 6.37 5.93 6.62 6.37 0.06", "139 (InGa2) 1.89 2.07 5.61 5.27 5.82 5.60 0.58", "140 (Ga3) 1.85 1.96 4.90 4.62 5.06 4.90 0.60", "141 (Ga2) 1.80 1.82 -5.33 -4.99 -5.57 -5.36 0.63", "142 (InGa2) 1.87 2.10 5.14 4.81 5.35 5.16 0.44", "143 (InGa2) 1.82 2.08 4.86 4.55 5.02 4.85 0.38", "144 (InGa2) 1.82 2.12 5.09 4.75 5.30 5.10 0.52", "145 (InGa2) 1.80 2.31 5.68 5.31 -5.88 5.70 1.00", "146 (In2Ga2) 1.92 2.23 1.47 1.31 1.61 1.45 0.58", "147 (Ga3) 1.81 1.93 5.19 4.79 5.45 5.21 0.28", "148 (Ga3) 1.87 1.99 3.63 3.50 3.70 3.63 0.51", "149 (Ga3) 1.85 1.92 5.67 5.25 5.89 5.68 0.35", "150 (Ga3) 1.87 1.93 5.88 5.62 6.02 5.89 0.43", "151 (InGa2) 1.81 2.07 5.07 -4.69 5.28 5.08 0.95", "152 (Ga3) 1.83 2.06 5.12 4.81 5.26 5.13 0.36", "153 (InGa2) 1.80 2.13 5.93 5.51 6.14 5.95 0.62", "154 (In2Ga2) 1.87 2.41 -2.40 -2.26 -2.49 -2.41 0.79", "155 (Ga3) 1.83 2.08 3.99 3.74 4.10 4.00 0.25", "156 (In2Ga2) 1.91 2.28 2.34 2.12 2.49 2.34 0.41", "157 (InGa2) 1.83 2.28 -5.28 -4.93 -5.46 -5.30 0.82", "158 (InGa2) 1.83 2.14 5.34 4.99 5.55 5.35 0.34", "159 (In4) 2.11 2.29 2.48 2.39 2.57 2.47 0.80", "160 (InGa2) 1.80 2.11 -4.21 -4.03 -4.31 -4.22 0.82", "161 (InGa2) 1.82 2.04 5.45 5.06 5.66 5.46 0.60", "162 (Ga3) 1.83 2.01 5.07 4.86 5.20 5.09 0.50", "163 (Ga3) 1.86 1.91 6.68 6.34 6.85 6.70 0.19", "164 (In2Ga) 1.84 2.19 4.90 4.66 5.11 4.90 0.23", "165 (In2Ga2) 1.89 2.24 2.40 2.41 2.41 2.41 0.92", "166 (Ga4) 1.88 2.07 1.91 1.80 2.01 1.91 0.60", "167 (In2Ga) 1.80 2.09 -4.53 -4.24 -4.69 -4.52 0.93", "168 (InGa2) 1.85 2.23 6.43 6.01 6.63 6.43 0.43", "169 (InGa2) 1.81 2.18 5.87 5.47 6.10 5.87 0.42", "170 (InGa2) 1.83 2.17 4.93 4.57 5.17 4.94 0.59", "171 (Ga3) 1.91 1.93 5.68 5.45 5.81 5.69 0.61", "172 (In2Ga2) 1.90 2.27 -2.55 -2.44 -2.60 -2.55 0.33", "173 (InGa2) 1.83 2.15 6.25 5.89 6.43 6.26 0.16", "174 (InGa2) 1.86 2.09 5.86 5.56 6.02 5.88 0.33", "175 (InGa2) 1.83 2.44 4.62 4.36 4.79 4.64 0.54", "176 (Ga3) 1.85 1.95 4.17 3.88 4.34 4.18 0.44", "177 (In2Ga2) 2.03 2.12 -2.36 -2.20 -2.47 -2.35 0.79", "178 (InGa2) 1.85 2.09 5.91 5.58 6.06 5.90 0.60", "179 (In3Ga) 2.03 2.26 2.16 2.12 2.19 2.15 0.65"], "mean_size_of_C_Q_MHz": {"all": {"r²SCAN": 4.48, "LAK": 4.21, "HSE06": 4.65, "semicore r²SCAN": 4.49}, "the 82 with 3 metals": {"r²SCAN": 5.09, "LAK": 4.78, "HSE06": 5.28, "semicore r²SCAN": 5.1}, "the 24 with 4 metals": {"r²SCAN": 2.33, "LAK": 2.21, "HSE06": 2.42, "semicore r²SCAN": 2.33}}}, "run_times": ["r²SCAN ground state, with core levels and field gradients, in VASP (180 atoms): 780 s on 16 vCPUs (AMD EPYC).", "LAK ground state, with core levels and field gradients, in VASP (180 atoms): 977 s on 16 vCPUs (AMD EPYC).", "HSE06 ground state, with core levels and field gradients, in VASP (180 atoms): 2,623 s on 16 vCPUs (Intel Xeon).", "semicore r²SCAN ground state, with core levels and field gradients, in VASP (180 atoms): 3,010 s on 16 vCPUs (AMD EPYC)."]}